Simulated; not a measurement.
{"formula": "HfZr3C2Te2", "space_group": "P3m1", "property": "optical response and colour of a metal", "method": {"name": "r²SCAN", "program": "dft", "known_error": "In our tests on 21 metals, its reflectance near 633 nm missed the measured one by 4 percentage points in the median, but by 19 to 28 in copper, TiN and AuAl₂, and in an earlier test by 38 in VN."}, "notes": ["The spectrum is that of independent particles, without local fields or spin–orbit coupling. The free electrons' damping isn't calculated, but taken as 0.1 eV. The transitions between bands are smeared by 0.1 eV, and their lifetimes, which would smooth peaks and dips, are left out.", "A reflectance is a flat surface's at normal incidence, and the colour is that of its mirror reflection in daylight. They and ε are means over polarisations. The film is free-standing and has that mean ε, and the sunlight is AM1.5G. The sphere is far smaller than the wavelength, and a value for a range is a mean over photon energy.", "The lowest plasmon is taken as the first energy at which ε₁ rises through zero with an ε₂ under 2, or under 5 if that zero is sharp. The strongest peak of energy loss can lie far higher. Over 8 eV ε₁ often grazes zero, so the plasmon can be many eV wide, and another zero could have counted. Its energy hasn't been tested against measurement."], "structure": {"cell": {"a": 3.551, "c": 13.237}, "sites": [["Hf", "1a", 0, 0, 0], ["Zr", "1a", 0, 0, 0.3227], ["Zr", "1b", "1/3", "2/3", 0.5003], ["Zr", "1b", "1/3", "2/3", 0.8245], ["C", "1c", "2/3", "1/3", 0.4112], ["C", "1c", "2/3", "1/3", 0.9164], ["Te", "1a", 0, 0, 0.6627], ["Te", "1b", "1/3", "2/3", 0.1596]], "relaxed_in": "r²SCAN", "starting_structure": "a calculated one from the Open Quantum Materials Database"}, "values": {"unscreened_plasma_energy_of_free_electrons_eV": 3.31, "least_unscreened_plasma_energy_over_polarisations_eV": 2.88, "polarisation_of_plasmon_and_onset": "across c", "lowest_plasmon_eV": 18.81, "interband_onset_eV": null, "reflectance_percent": {"450 nm": 35, "550 nm": 41, "633 nm": 49, "650 nm": 50}, "permittivity_at_633_nm": {"ε1": 0.17, "ε2": 13}, "interband_ε2": {"0.5 eV": 44, "0.75 eV": 35, "1 eV": 29, "1.25 eV": 25, "1.5 eV": 21, "2 eV": 13, "3 eV": 9.6, "5 eV": 12}, "colour_CIELAB": {"L*": 71, "a*": 5, "b*": 8, "C*": 10}, "sunlight_absorbed_by_an_opaque_piece_percent": 50, "daylight_through_a_10_nm_film_percent": 39, "width_of_hyperbolic_range_eV": 0.0, "absorption_of_a_small_sphere_in_water_um2_per_um3": {"400 to 700 nm": 18, "700 to 1350 nm": 6.0}, "mean_interband_ε2_from_800_to_2500_nm": 30}, "ground_state": {"method": "r²SCAN", "program": "dft", "energy_above_hull_meV_per_atom": 32, "magnetic_order": "none"}, "notes_on_the_results": {"notes": ["The free electrons' plasma energy is 3.31 eV (3.5 across c and 2.9 along c). The plasmon is given for light polarised across c, where the crystal conducts best. That polarisation's ε₁ first rises through zero at 2.30 eV, but with an ε₂ of 8.9 that is too damped to count as a plasmon. The lowest zero that is sharp, or has little loss, is the plasmon at 18.81 eV.", "Up to 8 eV, the mean ε₂ of the transitions between bands has a local peak of 13 at 4.7 eV. For light polarised across c, the ε₂ of the transitions between bands is already over 1 at 0.3 eV, the lowest energy that is looked at, so no onset is given. A clear window, in which it stays under 1 just above the plasmon, is looked for only where the plasmon lies under 5 eV.", "At 633 nm, by axis, ε is −2.8 + 12i across c and 6.1 + 15i along c. Depending on the polarisation, it reflects 51% across c and 45% along c, a contrast of 6 points.", "Between 0.5 and 5 eV, a small sphere of it in water absorbs with its most prominent peak at 2.32 eV, where its cross-section for each volume is 20 μm² per μm³ and ε is 0.21 + 8.8i for the polarisation that absorbs most. By 5 eV that cross-section has risen further, to 40. The sphere's plasmon needs ε₁ near −3.5 and a small ε₂.", "From 0.57 eV to 2.29 eV, ε₁ is negative for one polarisation and positive for another, and that is the widest of several such stretches. But to count as hyperbolic it has to be larger in size than ε₂ in both, and no such range is 0.05 eV wide. Within that stretch it comes nearest at 1.76 eV, where ε is −5.2 + 16i across c and 7.8 + 17i along c."]}, "run_times": {"this_property": ["r²SCAN single point with independent-particle optics (8 atoms, 576 k-points, 115 bands, k·p interpolation between the k-points): 1.9 min on 4 vCPUs (AMD EPYC)."]}}